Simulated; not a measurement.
{"property": "migration barrier of a dopant or an impurity", "host": "LaAlO3", "host_structure": "rhombohedral", "guest": "Li", "defect": "interstitial Li", "charge": 1, "unpaired_electrons": 0, "choice_of_charge": "Only this charge was tried. It needn't be the stable one at a given Fermi level.", "definition": "The highest point of the lowest path that was found on which the guest can travel without end in at least one direction, counted from the defect's lowest form (a form is a relaxed local minimum), at a fixed charge and spin. As for diffusion in equilibrium, the path needn't pass through that form, though a guest that starts there has to get out of it first. The guest may take a host atom's site while that atom stays beside it (within 3.3 Å for the lowest form, unless the path has a lower one, and about 4.7 Å on the way, or 0.3 Å more in the larger cell). It leaves out the energy to form the defect, and any trapping at others.", "method": "Plane-wave PAW DFT in our DFT code, on the host's r²SCAN lattice, with the supercell fixed and all atoms free. Forms were relaxed from many starts and joined by climbing-image elastic bands, in r²SCAN at 420 eV, in 80 sites with one mean-value k-point. The search then went on from its low forms and hops in 270 sites with the Γ point. In all it took 55 relaxations and 43 bands in r²SCAN. r²SCAN's barrier is from single points on the deciding structures, at 520 eV with one mean-value k-point. HSE06's adds to each of those the change from r²SCAN to HSE06 in the 80-site cell, where both relaxed the forms and the bands. HSE06 had no search of its own. The barrier has no spin polarisation. Single points at 420 eV, with the searches' k-points, then tested the lowest form and the highest saddle against r²SCAN's triplet and, if that lay under 2.5 eV above, against a start with opposite spins. Warnings about magnetism can come from those. A charged cell has a uniform background, and no correction, which would nearly cancel in a barrier. There is no zero-point, thermal, spin–orbit or added dispersion term.", "known_errors": "Against measured barriers of interstitials, r²SCAN missed 13 in covalent semiconductors, mostly silicon, by 0.11 eV on average (at worst 0.75 too low); 5 of H, Li and He in TiO₂, SnO₂ and In₂O₃ by 0.42 eV on average (at worst 1.15 too low); and 10 loosely measured ones, most in nitrides, by 0.43 eV on average (at worst 1.15 too low). HSE06 did about as well. None was of a halogen or in HfO₂, ZrO₂ or Al₂O₃, and a measured barrier can include trapping or be along a harder direction. The search can miss a lower form or path. A second one, with other random starts and twice the effort, moved 3 of 97 barriers by over 0.1 eV. VASP, on the same structures, came within 0.02 eV of 18 r²SCAN barriers of closed-shell defects in hosts with a gap, on average, and 0.11 at worst.", "migration_barrier_eV": {"r2SCAN": 0.66, "HSE06": 0.56}, "r2SCAN_barrier_is_for_travel": "in all three dimensions, to within about 0.05 eV", "directions": {"about": "These are r²SCAN's as relaxed, and those by extent count from form A. Directions and planes are in the conventional cell, and stand for their equivalents, which together may span more dimensions than one path does. All but the lowest had a lighter search, and so are upper bounds.", "r2SCAN_barriers_by_extent_of_travel_eV": {"along [2 1 1]": 0.65, "in all three dimensions": 0.65}}, "path": {"about": "Structures and energies here are r²SCAN's as relaxed, before the final single points, and energies count from form A. A letter stands for all of a form's copies by symmetry, and a hop may be taken either way. Up to five of the lowest forms are listed, with those on the path. Other atoms than those named may lie well off their sites.", "forms": {"A": {"r2SCAN_energy_eV": 0.0, "is": "Li between the sites. Nearest to the guest are 4 O at 1.84 to 1.89 Å and 2 La at 2.30 Å."}}, "hops": [{"hop": 1, "between": ["A", "A"], "largest_moves": "Li by 2.7 Å", "r2SCAN_energies_along_it_eV": [0.0, 0.07, 0.07, 0.11, 0.65, 0.11, 0.07, 0.07, 0.0], "is_the_highest": true}], "a_sequence_of_hops_that_repeats": [1], "at_the_highest_saddle": "Nearest to the guest are 1 O at 1.60 Å and 4 O at 2.03 to 2.07 Å."}, "r2SCAN_as_relaxed_by_sites_in_the_supercell_eV": {"80": 0.63, "270": 0.65, "80, for the larger cell's form and saddle": 0.68}, "structures": {"about": "The cells are the host's r²SCAN ones. The atoms are those within 4.5 Å of the guest, in Å from it, as r²SCAN relaxed them. The saddle needn't lie beside the lowest form.", "space_group": "R-3c (167)", "conventional_cell_ang": [[5.368, 0.0, 0.0], [-2.684, 4.649, 0.0], [0.0, 0.0, 13.11]], "supercell_ang": [[-8.052, -4.649, 13.11], [-8.052, 4.649, -13.11], [0.0, -9.297, -13.11]], "lowest_form": ["Li 0.00 0.00 0.00", "O 0.12 1.43 1.16", "O -0.12 -1.44 -1.15", "O 1.43 0.70 -1.00", "O -1.43 -0.71 1.00", "La -1.62 0.95 -1.32", "La 1.62 -0.95 1.32", "Al 1.33 -0.77 -2.17", "Al -1.33 0.77 2.17", "Al 1.34 2.30 0.01", "Al -1.34 -2.31 0.00", "O -0.13 2.93 -1.10", "O 0.13 -2.94 1.10", "O -2.60 1.71 1.06", "O 2.60 -1.72 -1.05", "O 0.07 0.18 -3.28", "O -0.06 -0.18 3.29", "O 2.80 1.68 1.10", "O -2.80 -1.69 -1.10", "O -3.98 0.76 -1.08", "O 3.98 -0.76 1.08", "O -2.63 -0.08 -3.26", "O 2.64 0.07 3.26", "O -1.21 2.28 3.32", "O 1.22 -2.28 -3.31", "O 1.22 3.89 1.04", "O -1.22 -3.89 -1.04", "La 1.34 2.31 3.28", "La 4.02 0.77 -1.09", "O 2.77 -0.08 -3.20", "La -1.34 -2.32 -3.27", "O -2.76 0.08 3.21", "O 2.57 3.16 -1.15", "La -4.02 -0.77 1.09", "La 1.34 2.33 -3.28", "O -2.57 -3.17 1.15", "La 1.34 -3.88 -1.09", "La -1.34 3.87 1.09", "La -1.34 -2.33 3.28", "O -1.51 2.37 -3.35", "O 1.51 -2.37 3.35", "O -2.81 3.18 -1.18", "O 2.81 -3.18 1.18"], "highest_saddle": ["Li 0.00 0.00 0.00", "O 1.60 0.00 0.00", "O -0.30 -2.01 0.12", "O -0.30 2.01 -0.12", "O -0.25 0.54 1.99", "O -0.25 -0.54 -1.99", "La -2.15 0.00 0.00", "Al 1.14 1.60 1.13", "Al 1.14 -1.60 -1.13", "La 1.09 -1.57 2.21", "La 1.09 1.57 -2.21", "O -1.92 -1.57 2.22", "O -1.92 1.57 -2.22", "O 2.37 2.54 0.09", "O 2.37 -2.54 -0.09", "O 2.43 0.97 2.31", "O 2.43 -0.97 -2.31", "Al -1.64 -0.02 3.24", "Al -1.64 0.02 -3.24", "Al -1.64 -3.05 1.10", "Al -1.64 3.05 -1.10", "O -3.00 0.88 2.20", "O -3.00 -0.88 -2.20", "O 0.79 3.10 2.18", "O 0.79 -3.10 -2.18", "La 3.88 0.00 0.00", "O -3.05 -2.39 -0.05", "O -3.05 2.39 0.04", "La -1.66 3.09 2.18", "La -1.66 -3.09 -2.19", "O -0.27 -3.73 2.23", "O -0.27 3.73 -2.23", "O -4.38 0.00 0.00", "O -0.32 -0.90 4.29", "O -0.32 0.90 -4.30", "O 3.56 -1.53 2.16", "O 3.56 1.53 -2.16"]}, "warnings_in_any_run_including_those_set_aside": {"cutoff_below_recommended": "The cutoff of 420 eV is below the recommended 500 eV.", "neb_end_point": "The last end point is at least 0.013 eV higher than another geometry on the same side of the energy maximum, so the barrier from this end point is underestimated.", "lost_moment": "An atom or the cell lost its initial magnetic moment."}, "run_times": ["a first look at one charge, with several r²SCAN relaxations side by side, in our DFT code (81 atoms): 135 s on 16 vCPUs (AMD EPYC).", "a stretch of the search, which is many r²SCAN relaxations and elastic bands, in our DFT code, 2 runs (81 to 271 atoms): 3,097 to 3,421 s each on 16 vCPUs (AMD EPYC).", "r²SCAN single point, in our DFT code, 2 runs (81 atoms): 15 to 16 s each on 16 vCPUs (AMD EPYC).", "r²SCAN single point, at the higher cutoff and on the finer mesh, in our DFT code, 4 runs (271 atoms): 79 to 101 s each on 16 vCPUs (AMD EPYC).", "relaxations in r²SCAN and then in HSE06, in our DFT code (81 atoms): 67 s on 16 vCPUs (AMD EPYC).", "elastic bands in r²SCAN and then in HSE06, with their ends' relaxations, in our DFT code, 3 runs (81 atoms): 408 to 562 s each on 16 vCPUs (AMD EPYC).", "HSE06 single point, in our DFT code (81 atoms): 50 s on 16 vCPUs (AMD EPYC).", "r²SCAN single points that test a closed shell against spin-polarised states, in our DFT code, 3 runs (81 to 271 atoms): 50 to 187 s each on 16 vCPUs (AMD EPYC)."]}